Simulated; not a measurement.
{"formula": "Na2Sr2NpO6", "space_group": "C2/m", "property": "orbital make-up of the electronic states", "method": {"name": "r²SCAN+U (U = 1 eV on Np), with Löwdin's projections of the states", "program": "dft", "known_error": "We haven't tested it with a U on an f shell, and without a U another choice of orbitals often changes a share by 10 to 60% of itself, and typically moves a centre by 0.1 eV, or by 0.3 for an early metal's d and 0.7 for a metal's p."}, "notes": ["The DFT code projects the states on free atoms' orbitals, made orthogonal by Löwdin's method, and our own script averages over energy, so counts and shares are approximate.", "A shell's centre is the mean energy of the middle 80% of its filled states, over all its element's atoms, and its marks are the means around their 10% and 90% points. Its count includes its share of the bonds, so a formally empty shell has one too.", "What a shell has below the lowest energy that is counted, as in the 2s bands of N, O and F, is left out, so its count can be short.", "Energies are from the valence-band top, and states are counted down to −12 eV. A shell may have gaps between its marks, so its centre is a mean and needn't be a level. Weight in a distant band can pull a mark far out, and the centre too.", "The U lowers the filled states of the shell that it acts on and raises the empty ones, so these figures depend on its size.", "In reality the 5f states of Np are much changed by spin–orbit coupling and by correlation, which are left out, so their figures are only a rough guide.", "The shares of the highest filled and the lowest empty state are means over any states that are degenerate with them. Those within 0.3 eV can differ, since a flatter band nearby can outweigh that state.", "The rest of the states lies in shells that aren't named, such as most elements' outer s, or in no orbital, as between the atoms. Most metals' empty p shells aren't projected on, so their neighbours' counts and shares take in part of that weight.", "The empty d shell of Sr is projected on for the shares, and not for the counts.", "The d shells of Sr and Np are wide enough to take in part of the neighbours' states, so their weight in the filled states can be too high.", "The remaining notes are on the crystal's structure and ground state.", "The ground state's moments on neptunium are the spins alone, without the orbital moments that spin–orbit coupling brings. The real moments on neptunium, and their order, may be quite different, or they may vanish.", "With spin–orbit coupling a gap in r²SCAN+U is usually too narrow, so it needn't be nearer the real one than the gap without.", "r²SCAN+U can choose the wrong magnetic order, or give one to a crystal that really has none."], "caution": "The crystal's structure or ground state is in some doubt; see the notes after the results.", "values": {"filled_shells": {"Np 6d": {"electrons_per_atom": 1.7, "centre_eV": -2.74, "lower_mark_eV": -3.1, "upper_mark_eV": -2.2}, "Np 5f": {"electrons_per_atom": 3.6, "centre_eV": -1.07, "lower_mark_eV": -2.2, "upper_mark_eV": 0.0}, "O 2p": {"electrons_per_atom": 4.9, "centre_eV": -1.59, "lower_mark_eV": -2.9, "upper_mark_eV": -0.4}}, "shares_within_0.3_eV_of_the_valence_band_top_percent": {"O 2p": 49, "Np 5f": 45, "Sr 4d": 2, "the rest": 5}, "shares_within_0.3_eV_of_the_conduction_band_bottom_percent": {"Np 5f": 85, "O 2p": 11, "Sr 4d": 2, "the rest": 2}, "shares_of_the_highest_filled_state_percent": {"Np 5f": 87, "O 2p": 12, "the rest": 2}, "shares_of_the_lowest_empty_state_percent": {"Np 5f": 76, "Sr 4d": 8, "O 2p": 7, "the rest": 9}, "other_spins_edge_below_the_valence_band_top_eV": 0.1, "other_spins_edge_above_the_conduction_band_bottom_eV": 0.18, "top_and_bottom_have_opposite_spins": false}, "structure": {"cell": {"a": 6.278, "b": 10.617, "c": 5.862, "beta": 106.34}, "sites": [["Na", "4g", 0, 0.1464, 0], ["Sr", "4h", 0, 0.3377, 0.5], ["Np", "2c", 0, 0, 0.5], ["O", "4i", 0.2144, 0, 0.292], ["O", "8j", 0.1882, 0.1463, 0.6982]], "relaxed_in": "r²SCAN+U (U = 1 eV on Np)", "starting_structure": "a calculated one from the Alexandria database"}, "ground_state": {"method": "r²SCAN+U", "program": "dft", "energy_above_hull_meV_per_atom": 86, "magnetic_order": "ferromagnetic", "kind_of_order_is_decided_in_this_method": false}, "notes_on_the_results": {"notes": ["The remaining notes are on the crystal's structure and ground state.", "The magnetic order is undecided, since the lowest states are too close to rank with confidence.", "The gap depends on the order: in r²SCAN+U and on the same k-points, another state, with opposed spins and no net moment, has a gap that is 0.08 eV wider.", "The electrons with a U may settle in several states, and this is the lowest that a search found in this cell."]}, "run_times": {"this_property": ["r²SCAN+U single point with density of states, 2 runs (11 atoms, 5×5×5 k-mesh, 1,210-point k-mesh for the density of states, spin-polarised): 1.7 to 3.1 min each on 16 vCPUs (Intel Xeon).", "Of these, the runs added for the analysis of the shells (methods run: r²SCAN+U) used 28 vCPU-minutes.", "Of these, the runs added for the analysis of the band edges (methods run: r²SCAN+U) used 50 vCPU-minutes.", "A calculation may also rest on runs that weren't added for it."]}}